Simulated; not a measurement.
{"film": "amorphous In–Zn oxide (In:Zn = 2:1)", "defect": "an oxygen vacancy", "method": "Plane-wave PAW DFT in VASP 6.6.1, with the potentials In_d, Ga_d_GW, Zn, O and H, at 450 eV, in a periodic amorphous cell of about 72 metal atoms, made self-consistent at the one k-point (¼, ¼, ¼). Each run begins with a rough one in PBEsol, which in a charged cell gives a BRMIX warning, as it starts from neutral atoms. Every run is a single point at a structure that r²SCAN relaxed in our DFT code, in a cell that a learned potential had quenched. A defect's structure is a minimum from a search about one site. It needn't be the lowest there, nor its charge the stable one. The cell has one defect for about 100 O, and a uniform background cancels any charge. Its O are matched to the perfect film's by the least movement, which also names any vacant site, and a distance from the defect is from the nearest of that site and its H. r²SCAN and LAK are meta-GGAs, and HSE06 is a screened hybrid. A quadrupole coupling, as NMR sees it, is C_Q = eQV_zz/h, where V_zz is the largest principal value in size of the electric field gradient at the nucleus, with the atoms at rest and no spin. η is that tensor's asymmetry, from 0 to 1, and near 1 the sign of C_Q means little. Q is 2.85783 for ²H, −25.58 for ¹⁷O, 772 for ¹¹⁵In, 107 for ⁷¹Ga and 122 for ⁶⁷Zn, in mb (Pyykkö, Mol. Phys. 116, 1328, 2018), the last good to 8%. The cores are frozen, so their polarisation is left out. The atoms described are any H, any hydroxyl's O, the nearest metal to any H on metal and, where electrons are trapped, the nearby metal or pair of metals whose spheres gain most s electrons in r²SCAN. Beside an H, those must also match the metals that hold the electrons in our DFT code. If that leaves no O or no metal, the most changed one is added, which is that within 4 Å whose 1s level the defect moves most, up or down. In, Ga and Zn count as bonded to O within 2.65, 2.35 and 2.5 Å, and to H within 2.45, 2.2 and 2.25, and H to O within 1.3.", "film's_making": "The film is modelled by 8 cubic, periodic and stoichiometric cells of 168 atoms, with no surface and no hydrogen of their own. A learned potential cooled each from a melt, at 30 K/ps from 1,900 to 700 K, at no pressure. Most compositions were cooled more slowly, but those like this one then tend to crystallise. r²SCAN relaxed the cells to zero pressure, though a cube keeps a shear stress of about 1 GPa, and aged them: it put a vacancy (neutral, and +2) or a proton at each O, or a hydride beside each metal atom, relaxed, undid that and relaxed again, and kept any form that was over 0.04 eV lower with no O–O or metal–metal bond. A wider search can still find lower ones. A sputtered or ALD film isn't made so, and its structure may differ.", "known_errors": "Against PySCF's r²SCAN with all electrons in 11 small molecules, the gradients at In, Ga and Zn were on average 10 to 12% too small with the usual potentials, and 2 to 4% with semicore ones, which free the next s and p shells. With either they were about 4% too small at O, and 3% too large at H. In four cells of amorphous InGaZnO₄, semicore potentials raised In's by 10%, Ga's by 9% and Zn's by 4%. No value here is corrected for that. In five defects' cells with the usual potentials, a cutoff of 600 eV or four k-points moved an element's in r²SCAN by under 1% on average. No larger cell was tried, and no second code has repeated a film.", "lab_check": "Against seven measured couplings of Zn, Ga and O in crystalline oxides and hydroxides, r²SCAN's median miss was 20%, which misses our bar of 15%, LAK's 20% and HSE06's 18%. r²SCAN's were 20 to 26% too small at three Ga, 43% at the one Zn, and up to 17% too large at three O. With semicore potentials, which we tried afterwards, its median miss was 18%. We found none at In or H, or in a film.", "series": "Quadrupole couplings: oxygen vacancies in amorphous In–Zn oxide (In:Zn = 2:1)", "cell": {"name": "cell 3, site 156", "atoms_with_no_defect": "In48 Zn24 O96", "side_Å": 13.03, "film's_density_g/cm³": 6.48}, "charge": "0", "metals_about_the_vacant_site_in_the_perfect_film": "In3Zn", "atoms_within_4_Å_of_the_defect_or_described_below,_by_their_numbers_in_this_cell,_xyz_in_Å": "the vacant site: 0.00 0.00 0.00; In 44: 0.21 1.54 -0.71; In 21: 0.64 -0.14 2.10; Zn 69: -1.87 -1.35 0.43; In 31: 0.71 -1.40 -2.16; O 151: -0.79 -2.36 -0.96; O 99: 1.76 0.48 -2.30; O 154: -1.01 -1.64 2.22; O 135: -2.91 0.12 1.11; O 120: -1.15 2.94 0.29; O 111: -0.65 1.32 2.84; O 148: 2.40 1.15 2.03; O 144: 1.83 2.84 -0.60; Zn 66: -2.80 1.93 0.52; O 163: 2.21 -1.71 2.10; O 130: 2.25 -2.54 -1.27; O 158: -0.29 2.49 -2.63; O 157: -0.39 -0.28 -3.68; In 3: 3.31 1.49 -1.16; Zn 50: 2.32 -3.09 0.68", "about_this_form": ["In r²SCAN this form's highest filled level lies over the conduction edge or within 0.3 eV of it, so in a larger cell the band may take its electrons.", "The perfect film here is a lower form of the cell, to which the search for this defect led."], "nuclei": [{"nucleus": "¹⁷O of atom 151", "is": "the most changed O within 4 Å", "neighbours_(and_how_many_O_each_metal_has)": "Zn at 2.03 Å (4 O), In at 2.14 Å (5 O), In at 2.25 Å (6 O), In at 2.29 Å (6 O)", "from_the_defect_Å": 2.67, "in_the_perfect_film": "Zn at 2.09 Å (5 O), In at 2.13 Å (5 O), In at 2.18 Å (6 O), In at 2.19 Å (6 O)", "moved_from_there_Å": 0.14, "in_the_perfect_film_in_r²SCAN": {"C_Q_MHz": -2.15, "η": 0.61}, "C_Q_MHz": {"r²SCAN": 2.33, "LAK": 2.23, "HSE06": 2.36}, "η": {"r²SCAN": 0.51, "LAK": 0.49, "HSE06": 0.6}}, {"nucleus": "¹¹⁵In of atom 44", "is": "a metal with a share of the trapped electrons", "neighbours": "O at 2.09, 2.20, 2.20 and 2.46 Å; nearest metal In at 3.13 Å", "from_the_defect_Å": 1.71, "in_the_perfect_film": "O at 2.04, 2.09, 2.10, 2.10 and 2.31 Å; nearest metal In at 3.12 Å", "moved_from_there_Å": 0.36, "s_electrons_gained_in_r²SCAN": 0.14, "in_the_perfect_film_in_r²SCAN": {"C_Q_MHz": -134, "η": 0.73}, "C_Q_MHz": {"r²SCAN": -238, "LAK": -255, "HSE06": -260}, "η": {"r²SCAN": 0.35, "LAK": 0.32, "HSE06": 0.35}}], "other_atoms_within_4_Å": {"columns": "the atom (and its neighbours), its distance from the defect in Å, C_Q in MHz in the perfect film in r²SCAN, the same here in r²SCAN, LAK and HSE06, and η here in r²SCAN", "rows": ["In 21 (5 O, was 6 O) 2.20 -81 171 160 178 0.62", "Zn 69 (4 O, was 5 O) 2.34 -19.4 28.0 28.4 28.2 0.59", "In 31 (5 O) 2.67 176 213 211 221 0.60", "O 99 (In4) 2.93 2.24 3.18 2.98 3.49 0.45", "O 154 (In2Zn2) 2.94 2.81 3.10 2.95 3.21 0.81", "O 135 (Zn4) 3.12 1.57 1.91 1.82 1.95 0.36", "O 120 (In3Zn) 3.17 -3.07 -3.61 -3.37 -3.76 0.37", "O 111 (In3Zn) 3.20 -2.12 -2.40 -2.14 -2.56 0.52", "O 148 (In2Zn2) 3.34 2.12 2.14 2.00 2.22 0.83", "O 144 (In3) 3.44 1.39 1.97 1.73 2.19 0.35", "Zn 66 (4 O) 3.44 27.1 26.7 27.1 26.9 0.31", "O 163 (In2Zn2) 3.50 -0.76 -0.97 -1.00 -1.00 0.71", "O 130 (InZn3) 3.62 1.95 1.48 1.39 1.55 0.32", "O 158 (In3Zn) 3.63 2.85 3.72 3.49 3.90 0.86", "O 157 (In3Zn) 3.71 -2.45 -2.24 -2.19 -2.21 0.71", "In 3 (5 O) 3.81 -89 -137 -135 -145 0.80", "Zn 50 (4 O) 3.92 24.4 24.3 24.8 24.7 0.41"]}, "run_times": ["r²SCAN ground state, with core levels and field gradients, in VASP, 2 runs (167 to 168 atoms): 726 to 869 s each on 16 vCPUs (AMD EPYC, Intel Xeon).", "LAK ground state, with core levels and field gradients, in VASP (167 atoms): 863 s on 16 vCPUs (AMD EPYC).", "HSE06 ground state, with core levels and field gradients, in VASP (167 atoms): 2,825 s on 16 vCPUs (Intel Xeon)."]}